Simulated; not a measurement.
{"formula": "InS", "space_group": "P6_3/mmc", "property": "refractive index and optical absorption", "method": {"name": "r²SCAN+rVV10 by independent particles, moved to HSE06's gap, without excitons, local fields, phonons or spin–orbit coupling", "program": "dft", "known_error": "In our tests on 54 crystals with direct gaps over 1.2 eV, it missed the refractive index measured below the gap by 3% on average, while Abbe numbers were about a quarter too high, and absorption near the edge was often only half the measured."}, "notes": ["Local fields would lower the index and the absorption most for light polarised perpendicular to its layers. In our tests on four layered semiconductors, that index less the one within the layers was 0.2 to 0.6 too high, so a large birefringence may be half the real one, and a small one many times too small or of the wrong sign.", "The onsets share the error of HSE06's gap. In our tests on 150 semiconductors to which it gave 1 to 4 eV, HSE06 missed the measured gap by 0.3 eV on average, and was up to about 1 eV too narrow in ionic ones.", "The remaining notes are on the crystal's structure and ground state.", "The gap in r²SCAN+rVV10 is typically 20 to 30% too narrow, by our tests."], "caution": "Some of these results are doubtful; see the notes after them.", "structure": {"cell": {"a": 3.869, "c": 16.212}, "sites": [["In", "4e", 0, 0, 0.164], ["S", "4f", "1/3", "2/3", 0.0917]], "relaxed_in": "r²SCAN+rVV10", "starting_structure": "a calculated one from the Alexandria database"}, "values": {"refractive_index_at_long_wavelengths": 2.57, "electronic_permittivity": 6.63, "refractive_index_at_589_nm": 2.79, "refractive_index_at_589_nm_by_polarisation": {"across c": 2.72, "along c": 2.93}, "birefringence_at_long_wavelengths": 0.128, "birefringence_at_589_nm": 0.211, "abbe_number": null, "onset_of_direct_absorption_at_1_per_μm_eV": 1.72, "onset_above_band_gap_eV": 0.09, "onset_of_direct_absorption_at_10_per_μm_eV": 3.32, "direct_absorption_at_589_nm_per_μm": 2.1, "efficiency_of_an_ideal_solar_cell_0.5_μm_thick_by_direct_absorption_percent": 25.1}, "ground_state": {"method": "r²SCAN+rVV10", "program": "dft", "energy_above_hull_meV_per_atom": 15, "magnetic_order": "none"}, "notes_on_the_results": {"notes": ["Every transition is moved up by 0.45 eV, which makes the least direct gap 1.63 eV, as in HSE06. That is also its band gap.", "The transition across r²SCAN+rVV10's least direct gap, at Γ, is allowed: its Kane energy 2|p|²/m is 2.62 eV, as a mean over polarisations (0.00 across c and 7.9 along c).", "Some polarisation reaches 1 per μm at 1.64 eV, and at 3.05 eV all of them do, a spread of 1.41 eV. By axis, it is first reached at 3.05 eV across c and 1.64 eV along c.", "Up to 9 eV, the mean ε₂, smoothed, has peaks of 9.8 at 4.2 eV, 11 at 5.0 eV, 12 at 5.8 eV and 7.8 at 7.8 eV.", "Light of 589 nm lies above the direct gap, so the index there is the real part of a complex one, which we haven't tested and which can change fast with the wavelength. The mean index rises by 0.1110 from 656 to 486 nm, for an Abbe number of 16.2, which doesn't count, since the crystal absorbs at or near those wavelengths.", "Sunlight (AM1.5G) offers 24.7 mA/cm² above the band gap of 1.63 eV, of which a film 500 nm thick on a mirror, with no reflection at its front, absorbs 20.6. With only the radiative loss of a perfect absorber with that gap, a film's efficiency would be 25.1%.", "The remaining notes are on the crystal's structure and ground state.", "The crystal lies 15 meV per atom above another structure of this formula, a measured one (COD 1540925) in space group Pnnm."]}, "run_times": {"this_property": ["HSE06 single point with band energies (8 atoms, 98 k-points, bands at 2 k-points): 51 s on 16 vCPUs (Intel Xeon).", "r²SCAN+rVV10 single point with independent-particle optics, 2 runs (8 atoms, 98 k-points): 11 s (1 k-point for the optics, 13 empty bands) and 93 s (39 empty bands) on 4 vCPUs (AMD EPYC).", "Together these used 21 vCPU-minutes."]}}